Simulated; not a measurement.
{"material": "amorphous SiO₂/largely crystalline HfO₂ with an oxide layer of 75% Be and 25% Sr", "family": "dipole layers between amorphous silica and largely crystalline hafnia", "design": {"dopant": "Be", "codopant": "Sr", "share": 25}, "added_cations_1e14_per_cm2": {"Be": 5.44, "Sr": 1.81}, "method": "Learned potentials made this structure. NEP89 quenched the two films, and PET-MAD relaxed them, and then, with every mass set to 25 u, melted the middle of the stack at 5000 K, held it at 3200 K for 4.5 ps, cooled it to 1400 K in 9 ps and then to 100 K, and relaxed it. r²SCAN at 500 eV (PAW, Γ point, dipole correction) then relaxed it for up to 12 steps, towards 0.12 eV/Å. Atoms tagged 0 stayed where the potentials put them, and those tagged 2 moved as one body. The undoped stacks' and crystalline oxides' values were calculated beforehand in the DFT code, with the same PAW files. A threshold shift is the vacuum step of a blank, which is the same stack with a layer of HfO₂, less this stack's.", "check_against_measurements": "This method missed its check: for six elements, differences between mean shifts were 0.32 V off, where 0.25 was allowed and predicting no change gives 0.44. That supports a large change's direction, and not its size. The other quantities are unchecked. No measured shift was compared for Be. Measured with Sr alone, in other stacks: the most negative of five caps of unknown dose (Kirsch et al., Applied Physics Letters, 2008), whose shifts were 0.25 to 0.6 V in size (Sivasubramani et al., VLSI Symposium 2007).", "limits": "There is no silicon channel, gate metal or fixed charge, and the layer was put at the interface by hand. The potentials have no explicit long-range electrostatics. PET-MAD's energies favour large dipoles more than r²SCAN's do, so it probably exaggerates differences between layers. The slab's free faces can set its gap. The melt's height is fixed by an assumed volume for each oxide, which the added thickness mostly repeats.", "note": "This is one small glass. Its step scatters from glass to glass by 0.6 to 1.2 V, depending on the layer, so only the mean of many is a prediction. A state's shares are as the DFT code divides it among the atoms, and another division would give other shares.", "zero_of_the_shifts": "The blank only adds HfO₂ to HfO₂, which should shift nothing, yet its vacuum step lies 0.26 ± 0.05 V from that of the stack with no layer, for an unknown cause. So the zero of these shifts is unsure by about that much, and those from the blank were mostly more negative than the measured ones.", "threshold_shift_of_all_cells_V": {"mean": -0.321, "standard_error": 0.072, "cells": 128, "mean_from_the_stack_with_no_layer": -0.056}, "r2SCAN": {"vacuum_step_hafnia_less_silica_eV": -1.395, "slab_gap_eV": 3.662, "highest_filled_state_shares": {"O": 0.96, "Si": 0.03, "Hf": 0.01, "Be": 0.0, "Sr": 0.0}, "lowest_empty_state_shares": {"O": 0.39, "Si": 0.0, "Hf": 0.61, "Be": 0.0, "Sr": 0.0}, "threshold_shift_V": -0.066, "largest_force_left_eV_per_angstrom": 0.357, "dopants": {"Be": {"effective_coordination_number": 3.04, "oxygen_bond_angstrom": 1.572, "share_of_its_oxygens_on_Si": 0.41, "share_of_its_oxygens_on_Hf": 0.65}, "Sr": {"effective_coordination_number": 6.25, "oxygen_bond_angstrom": 2.598, "share_of_its_oxygens_on_Si": 0.5, "share_of_its_oxygens_on_Hf": 0.57}}, "Si_O_Si_bridges": 43, "oxygens_on_one_Si": 11, "O_O_bonds": 0}, "structure_from_the_learned_potentials": {"cell_angstrom": [10.5, 10.5, 28.0], "elements": "O Si O O O O O O O O O O O Si Si Si O O Si Si O O O O Si Si O Si Si O Si O Si O O O O Si O Si Si O O O Si O O O O O Si O O O O O O O Si O Si O Si O O Si Si Si Si O O O Hf O O Hf Hf O O O O O O O O O O O O Hf O O O Hf O Hf O O O O O O Hf O Hf O O Hf Hf Hf O O Hf O O O Hf Hf O O O O Hf O Hf Hf O Hf O Hf O Hf O O Hf Hf O O O Hf O O O Hf O Be Sr Be Sr Be O O Be Be O O O O Be O", "tags": "0110011100010000110011011111000110010011100000101001011000011110001100111112112222211121222111121121222111221121222211221121212211222112221112121111111111111111", "positions_angstrom": [[9.02, 7.674, 6.186], [7.125, 0.686, 13.63], [2.741, 7.305, 11.025], [6.569, 7.898, 8.796], [5.704, 0.952, 7.838], [1.683, 8.599, 13.239], [6.165, 9.938, 13.922], [2.832, 1.844, 9.578], [7.184, 9.766, 6.248], [5.627, 4.313, 5.62], [6.888, 3.154, 7.505], [4.046, 9.052, 12.59], [9.786, 10.264, 6.146], [10.114, 6.482, 6.524], [3.222, 9.884, 6.466], [6.782, 3.162, 5.877], [10.059, 6.313, 12.082], [10.491, 7.55, 15.021], [4.653, 4.762, 6.886], [9.652, 3.538, 6.161], [5.704, 5.868, 10.49], [0.394, 7.961, 10.245], [3.261, 10.345, 8.018], [6.06, 2.387, 9.876], [5.782, 5.29, 12.016], [1.61, 6.892, 9.955], [2.184, 10.354, 10.632], [9.764, 7.774, 11.398], [9.175, 4.836, 8.783], [6.327, 1.685, 5.386], [5.993, 0.391, 6.314], [6.99, 10.263, 10.003], [2.942, 7.845, 12.522], [0.166, 2.249, 6.019], [3.303, 5.57, 6.461], [9.71, 3.947, 12.606], [5.41, 5.811, 7.852], [2.508, 6.942, 6.878], [3.612, 6.778, 13.492], [3.049, 3.698, 12.85], [7.669, 8.904, 9.465], [2.224, 7.022, 8.471], [3.272, 8.268, 6.386], [9.987, 6.098, 8.116], [8.67, 9.215, 6.677], [1.891, 0.118, 5.845], [8.341, 8.044, 10.667], [4.352, 3.371, 7.722], [4.451, 4.356, 12.295], [10.084, 5.055, 5.714], [0.534, 0.724, 6.549], [9.442, 4.292, 10.337], [1.067, 7.062, 6.167], [4.692, 0.584, 11.07], [7.037, 4.156, 12.29], [8.748, 9.251, 8.298], [8.274, 3.358, 5.305], [9.363, 3.619, 7.744], [5.638, 2.512, 8.311], [3.156, 3.511, 14.449], [6.208, 0.978, 10.737], [6.174, 6.524, 12.979], [0.258, 4.832, 11.595], [4.597, 10.316, 5.746], [0.81, 0.624, 8.178], [6.348, 6.304, 9.052], [3.2, 1.164, 11.021], [0.235, 8.743, 13.944], [2.168, 0.381, 9.068], [7.698, 5.417, 9.047], [7.006, 1.277, 12.103], [1.105, 5.386, 10.236], [0.205, 2.529, 17.199], [9.276, 1.109, 16.504], [7.413, 9.092, 19.16], [2.105, 0.929, 22.262], [2.067, 10.407, 18.524], [2.008, 6.689, 17.381], [3.854, 7.328, 22.694], [3.854, 10.135, 22.635], [7.353, 10.137, 22.642], [7.356, 2.078, 22.693], [3.855, 4.886, 22.64], [5.872, 8.579, 17.44], [8.815, 3.54, 17.101], [2.063, 9.168, 16.946], [9.095, 4.932, 20.686], [5.149, 6.054, 16.628], [9.104, 7.654, 20.879], [9.104, 0.932, 22.265], [5.603, 10.18, 20.681], [4.157, 8.534, 15.457], [9.934, 6.129, 17.343], [5.626, 10.258, 18.517], [0.365, 8.944, 18.964], [2.105, 6.18, 22.267], [7.361, 6.402, 18.365], [5.373, 1.086, 16.804], [9.094, 10.181, 20.681], [7.39, 0.994, 18.288], [7.353, 4.888, 22.648], [5.604, 4.932, 20.686], [5.606, 0.931, 22.266], [1.671, 4.439, 12.428], [5.67, 5.19, 18.54], [3.807, 9.024, 18.935], [3.855, 2.076, 22.692], [0.356, 3.517, 21.167], [8.902, 4.986, 18.568], [2.328, 5.13, 18.563], [2.102, 4.928, 20.684], [0.276, 1.001, 18.659], [3.857, 8.766, 21.164], [2.106, 2.401, 20.875], [5.605, 7.653, 20.881], [2.102, 10.177, 20.68], [3.907, 7.73, 17.256], [0.3, 7.886, 17.046], [0.353, 10.136, 22.632], [0.356, 7.328, 22.692], [3.856, 1.006, 18.873], [0.394, 3.927, 18.847], [0.355, 8.765, 21.163], [7.24, 3.868, 19.1], [7.355, 3.522, 21.17], [9.082, 10.28, 18.5], [7.356, 7.33, 22.695], [3.856, 3.517, 21.166], [0.59, 3.472, 15.503], [7.214, 2.229, 16.664], [0.357, 2.077, 22.692], [9.104, 6.182, 22.27], [5.607, 2.404, 20.881], [3.992, 6.286, 18.902], [5.233, 8.099, 13.855], [5.606, 6.181, 22.271], [9.105, 2.405, 20.878], [0.354, 4.886, 22.638], [8.886, 8.74, 17.214], [3.923, 2.404, 17.466], [3.934, 3.737, 19.041], [2.105, 7.651, 20.877], [2.605, 3.982, 16.947], [7.354, 8.77, 21.167], [2.166, 1.428, 16.938], [6.893, 3.569, 13.855], [2.839, 10.454, 14.804], [9.575, 0.394, 15.125], [9.486, 5.222, 14.78], [5.846, 4.904, 15.893], [8.616, 0.378, 14.02], [0.364, 10.101, 14.829], [7.341, 8.022, 17.937], [2.083, 3.774, 15.477], [9.717, 8.754, 12.686], [7.005, 4.58, 14.969], [6.818, 2.104, 14.528], [2.932, 2.102, 12.302], [8.506, 4.01, 11.688], [5.683, 3.655, 16.981]]}, "structure_after_r2SCAN": {"cell_angstrom": [10.5, 10.5, 28.0], "elements": "O Si O O O O O O O O O O O Si Si Si O O Si Si O O O O Si Si O Si Si O Si O Si O O O O Si O Si Si O O O Si O O O O O Si O O O O O O O Si O Si O Si O O Si Si Si Si O O O Hf O O Hf Hf O O O O O O O O O O O O Hf O O O Hf O Hf O O O O O O Hf O Hf O O Hf Hf Hf O O Hf O O O Hf Hf O O O O Hf O Hf Hf O Hf O Hf O Hf O O Hf Hf O O O Hf O O O Hf O Be Sr Be Sr Be O O Be Be O O O O Be O", "tags": "0110011100010000110011011111000110010011100000101001011000011110001100111112112222211121222111121121222111221121222211221121212211222112221112121111111111111111", "positions_angstrom": [[9.02, 7.674, 6.186], [7.337, 0.711, 13.548], [2.763, 7.354, 11.09], [6.569, 7.898, 8.796], [5.704, 0.952, 7.838], [2.107, 9.158, 13.042], [6.534, 9.888, 13.948], [2.84, 1.863, 9.543], [7.184, 9.766, 6.248], [5.627, 4.313, 5.62], [6.888, 3.154, 7.505], [4.594, 8.794, 12.356], [9.786, 10.264, 6.146], [10.114, 6.482, 6.524], [3.222, 9.884, 6.466], [6.782, 3.162, 5.877], [10.165, 6.5, 12.064], [10.856, 8.061, 14.796], [4.653, 4.762, 6.886], [9.652, 3.538, 6.161], [5.706, 5.938, 10.491], [0.466, 8.035, 10.115], [3.261, 10.345, 8.018], [6.033, 2.378, 9.874], [5.809, 5.283, 11.966], [1.683, 6.949, 9.973], [2.191, 10.393, 10.63], [9.894, 7.948, 11.318], [9.175, 4.836, 8.783], [6.327, 1.685, 5.386], [5.993, 0.391, 6.314], [6.918, 10.25, 9.951], [3.202, 8.0, 12.506], [0.166, 2.249, 6.019], [3.303, 5.57, 6.461], [9.715, 4.148, 12.616], [5.41, 5.811, 7.852], [2.508, 6.942, 6.878], [3.546, 6.977, 13.69], [3.082, 3.759, 12.779], [7.662, 8.913, 9.459], [2.224, 7.022, 8.471], [3.272, 8.268, 6.386], [9.987, 6.098, 8.116], [8.67, 9.215, 6.677], [1.891, 0.118, 5.845], [8.412, 8.153, 10.689], [4.352, 3.371, 7.722], [4.459, 4.369, 12.162], [10.084, 5.055, 5.714], [0.534, 0.724, 6.549], [9.508, 4.353, 10.328], [1.067, 7.062, 6.167], [4.675, 0.652, 11.155], [7.086, 4.16, 12.122], [8.748, 9.251, 8.298], [8.274, 3.358, 5.305], [9.363, 3.619, 7.744], [5.638, 2.512, 8.311], [3.29, 3.574, 14.376], [6.193, 0.966, 10.722], [6.154, 6.373, 13.077], [0.304, 4.963, 11.602], [4.597, 10.316, 5.746], [0.81, 0.624, 8.178], [6.348, 6.304, 9.052], [3.188, 1.212, 10.994], [0.621, 9.218, 13.692], [2.168, 0.381, 9.068], [7.698, 5.417, 9.047], [7.074, 1.245, 12.024], [1.162, 5.451, 10.252], [0.343, 3.206, 16.961], [9.51, 1.753, 16.177], [7.628, 9.818, 18.889], [2.33, 1.718, 22.005], [2.261, 11.219, 18.317], [2.158, 7.482, 17.272], [4.079, 8.117, 22.436], [4.078, 10.924, 22.377], [7.577, 10.926, 22.385], [7.58, 2.867, 22.435], [4.079, 5.674, 22.382], [6.021, 9.317, 17.206], [9.026, 4.211, 16.908], [2.291, 9.963, 16.764], [9.319, 5.721, 20.429], [5.735, 6.76, 15.968], [9.328, 8.442, 20.621], [9.328, 1.72, 22.007], [5.828, 10.969, 20.423], [4.188, 9.131, 15.218], [10.115, 6.874, 17.093], [5.846, 11.019, 18.268], [0.554, 9.71, 18.706], [2.329, 6.968, 22.009], [7.596, 7.152, 18.085], [5.567, 1.796, 16.568], [9.318, 10.969, 20.423], [7.617, 1.722, 18.03], [7.577, 5.676, 22.39], [5.828, 5.72, 20.428], [5.83, 1.719, 22.008], [1.702, 4.513, 12.437], [5.966, 5.918, 18.206], [3.998, 9.811, 18.735], [4.079, 2.865, 22.435], [0.58, 4.305, 20.909], [9.15, 5.703, 18.317], [2.553, 5.844, 18.285], [2.327, 5.716, 20.426], [0.436, 1.759, 18.455], [4.081, 9.554, 20.906], [2.33, 3.19, 20.617], [5.829, 8.442, 20.623], [2.326, 10.965, 20.422], [3.998, 8.569, 17.077], [0.491, 8.614, 16.772], [0.577, 10.924, 22.374], [0.58, 8.117, 22.435], [4.082, 1.769, 18.632], [0.64, 4.684, 18.584], [0.58, 9.554, 20.905], [7.462, 4.644, 18.861], [7.579, 4.31, 20.912], [9.283, 10.992, 18.248], [7.58, 8.118, 22.437], [4.08, 4.305, 20.909], [0.836, 4.212, 15.35], [7.419, 2.856, 16.31], [0.581, 2.865, 22.434], [9.328, 6.971, 22.012], [5.831, 3.192, 20.623], [4.292, 6.994, 18.43], [5.415, 8.096, 14.036], [5.83, 6.97, 22.013], [9.329, 3.193, 20.621], [0.578, 5.675, 22.38], [9.087, 9.471, 16.919], [4.142, 3.158, 17.211], [4.14, 4.478, 18.795], [2.329, 8.439, 20.619], [2.955, 4.815, 16.633], [7.579, 9.559, 20.909], [2.334, 2.221, 16.775], [7.164, 3.621, 13.635], [3.093, 11.168, 14.602], [9.834, 0.856, 14.9], [9.686, 5.788, 14.594], [6.224, 5.401, 15.503], [8.881, 0.606, 13.818], [0.657, 10.586, 14.604], [7.518, 8.757, 17.662], [2.337, 4.373, 15.283], [10.068, 9.06, 12.467], [7.365, 4.592, 14.799], [7.002, 2.202, 14.337], [2.892, 2.156, 12.276], [8.578, 4.108, 11.612], [5.898, 4.357, 16.739]]}, "run_times": ["melt and quench of 2 cells with the learned potential PET-MAD, 64 runs (160 atoms): 2,404 to 5,234 s each on 4 vCPUs (AMD EPYC, Intel Xeon).", "r²SCAN relaxation, 128 runs (160 atoms): 104 to 851 s each on 16 vCPUs (AMD EPYC, Intel Xeon).", "HSE06 single point, 4 runs (160 atoms): 372 to 573 s each on 16 vCPUs (AMD EPYC, Intel Xeon)."]}